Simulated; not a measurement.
{"formula": "OsO4", "space_group": "C2/c", "property": "relaxed structure and ground state", "method": {"name": "rVV10", "program": "VASP 6.6.1", "in_general": "The crystal is relaxed with density functional theory in VASP, a plane-wave PAW code, using rVV10, a nonlocal van der Waals functional, with spin. DFT starts from a learned potential's guess (PET-MAD or PET-OMat) where that lies near the starting structure, and from the starting structure too where the guess goes far. A few collinear magnetic orders are tried wherever a moment survives, and the relaxation keeps the starting symmetry unless such an order lowers it. All this is at 0 K, for perfectly ordered crystals, without zero-point energy, spin–orbit coupling or a Hubbard U. VASP gives the energies, forces and stresses, and our own optimiser moves the atoms and the cell, with the stress corrected for the finite cutoff.", "caveats": ["An early structure has it in C2. This is the later one, in C2/c."]}, "values": {"volume_Å3_per_atom": 15.4, "density_g_per_cm3": 5.48, "formation_energy_eV_per_atom": -1.122, "band_gap_eV": 3.1, "least_direct_gap_eV": 3.17, "magnetic_order": "none"}, "structure": {"cell": {"a": 9.259, "b": 4.409, "c": 8.436, "beta": 116.56}, "sites": [["Os", "4e", 0, 0.244, 0.25], ["O", "8f", 0.1195, 0.0169, 0.4274], ["O", "8f", 0.1208, 0.4709, 0.1918]], "relaxed_in": "rVV10", "starting_structure": "a calculated one from the Materials Project", "before_relaxation": {"space_group": "C2/c", "cell": {"a": 9.322, "b": 4.436, "c": 8.466, "beta": 116.43}, "sites": [["Os", "4e", 0, 0.2467, 0.25], ["O", "8f", 0.1172, 0.0232, 0.4252], ["O", "8f", 0.1192, 0.47, 0.1927]]}}, "notes_on_the_results": {"notes": ["Relaxed OsO₄: space group C2/c, 10 atoms in the primitive cell, 15.40 Å³ per atom, 5.48 g/cm³", "Neighbours: Os has 4 O at 1.73 Å [OsO₄ tetrahedron]. O1 has 1 Os at 1.73 Å. O2 has 1 Os at 1.73 Å.", "The strongest bonds, judged by their lengths, form separate OsO₄ groups, and the shortest contact between those is O–O at 2.97 Å.", "Formation energy: −1.122 eV per atom, from hcp Os (space group P6_3/mmc) and O₂ molecules.", "Magnetism: no moments survive from a start with parallel spins.", "Band gap (rVV10): 3.10 eV, indirect, from the zone-boundary point k = (0.5, 0.5, −0.5) to the zone-boundary point k = (1, 0, 0). The least direct gap is 3.17 eV, at a point near k = (0.8, 0, 0). Here k is in the reciprocal axes of the conventional cell."]}, "run_times": {"this_calculation": ["VASP, rVV10 single point (10 atoms, 30 k-points, spin-polarised, light settings): 44 s on 16 vCPUs (AMD EPYC).", "The learned potential PET-OMat, finite-difference Hessian to precondition DFT's relaxation, 2 runs (10 atoms): 7 to 8 s each on 4 vCPUs (AMD EPYC).", "VASP, rVV10 relaxation, 2 runs (10 atoms): 2.0 min (30 k-points, 6 steps) and 2.0 min (144 k-points, 3 steps) on 16 vCPUs (AMD EPYC).", "VASP, rVV10 single point with band energies (10 atoms, 64 k-points, bands at 235 k-points): 1.7 min on 16 vCPUs (AMD EPYC).", "Together these used 1.7 vCPU-hours."]}}